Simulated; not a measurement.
{"title": "the dangling bond of (*Si)₂(*SiF)Si• taking F from NF₃, on Si(100)-(2×1), with one F on each dimer atom", "sort": "a dangling bond's halogenation", "process": "chemical etching, by neutral molecules or atoms in a vacuum, with no ions, light or solvent", "equation": "(*Si)₂(*SiF)Si• + NF₃(g) → (*Si)₂(*SiF)SiF + NF₂(g)", "notation": "A star marks an atom that is bound to the rest of the solid, a dot a dangling bond, and (g) one molecule or atom in the gas.", "surface": "Si(100)-(2×1), with one F on each dimer atom. On the reacting Si atom, F was taken off, which leaves a dangling bond.", "molecules": ["NF₃, nitrogen trifluoride"], "series": [{"series": "A dangling bond takes a halogen from a molecule (the surface: Si(100)-(2×1), with one F on each dimer atom; the site: 1; the atom's end groups: none; the atom's bonds to the solid: 3)", "what_changes": "the etchant", "here": "NF₃"}, {"series": "A dangling bond takes a halogen from a molecule (the etchant: NF₃; the atom's end groups: none; the atom's bonds to the solid: 3)", "what_changes": "the surface and its site", "here": "Si(100)-(2×1), with one F on each dimer atom; site 1; (*Si)₂(*SiF)Si"}], "method": {"slab": "The slab was cut from the bulk crystal, with 7 atomic layers and an H-capped back. The lowest 2 layers and their H are held. For this record DFT relaxed all but the 32 held atoms of the slab's 79 (Si₅₆H₁₆F₇), in a periodic cell of 10.87 by 10.87 Å at 90° (1.18 nm²) that is 27.5 Å high. The cell's sides and the held atoms' places were set beforehand, with our DFT code, another plane-wave PAW code.", "dft": "Plane-wave PAW DFT in VASP 6.6.1, with a cutoff of 500 eV, a 2×2 mesh of k-points shifted from Γ by 0.5 and 0.5 of a step, Gaussian smearing of 0.01 eV and a dipole correction. Each gas is one molecule in a box, at the same cutoff. The PAW datasets are VASP's F_GW_new, H_GW, N_GW_new and Si, whose projectors are applied in real space on slabs. Structures were converged on r²SCAN+rVV10's own forces, to 0.03 eV/Å unless a doubt says otherwise, by our optimiser, in which a learned potential only chooses the next point. Each energy is then a single point from a fresh start, with its total moment held at a whole number. Where a closed shell on a slab had orbitals that polarise easily, or a narrow gap, a start with opposed moments was tried too, and a triplet if that won, if the gap was narrow or, in r²SCAN+rVV10, if one atom had filled and empty levels close together. A molecule with a small gap was tried at other total moments. Other methods began from r²SCAN+rVV10's moments, and on a slab kept an open shell's total. The lowest state is given, and that search can miss a lower one. The values in HSE06-D3(BJ), rev-vdW-DF2 and RPBE are such single points on r²SCAN+rVV10's structures, and not those methods' own minima or saddles. RPBE has no dispersion term, so can put a state that dispersion binds, as it does a large adsorbed molecule, far too high. Short launches in RPBE start each run, seed its spins, and print the charges of r²SCAN+rVV10's orbitals, which they then hold still. Their energies and forces, of which VASP can warn, aren't used. HSE06's exact exchange is on VASP's coarser grid (PRECFOCK = Fast), which by an estimate puts about 1% of such cases off by 0.02 to 0.05 eV, or over 10% of a small value.", "search": "Paths were searched with the potential PET-MAD (PET-MAD-S 1.6, learned from r²SCAN without spin), with D3(BJ) added. From 1 choice of reacting atoms it relaxed 112 poses with the bonds half made, tried to climb from 16 of them to saddles, and drove the bonds from 10 other starts, and found 16 paths, repeats included. 3 of the lowest paths were then tried in DFT. The record gives one that runs downhill from the gas if there is one, and otherwise the lowest, preferring those without side reactions. Each saddle has a negative curvature in DFT, and was followed down on both sides. A lower path, or another reaction altogether, may exist. Any barrier between the gas and the path's start wasn't searched for in DFT. Beside those counts, a second search from 40 new starts, with another learned potential, offered DFT no further path. The lowest product was also sought by a second search, from new starts.", "clusters": "A value “on a cluster” is the slab's in HSE06-D3(BJ), plus the named method's less HSE06-D3(BJ)'s on H9F3NSi4, which is cut from each structure around the reacting atoms, with H on its 9 cut bonds. A gas is its own cluster. Those runs are PySCF's, all-electron and scalar-relativistic (X2C), with density fitting and no counterpoise correction. The functionals are in x2c-TZVPPall with added diffuse functions, and the VV10 and rVV10 terms are evaluated on densities that were converged without them. CCSD(T) is on restricted Hartree–Fock orbitals in x2c-TZVPPall, with a frozen core, and without the empty natural orbitals that MP2 and HSE06 hardly fill. MP2 adds those orbitals and the step to x2c-QZVPPall with diffuse functions, without extrapolating. Whatever the cluster leaves out, such as most of a molecule's binding by dispersion, stays the hybrid's. As a test of the cut, the change from r²SCAN+rVV10 to HSE06-D3(BJ) in the barrier differs by 0.08 eV between cluster and slab, or 37% of that value. In six steps of deposition, ωB97M-V's values on a cluster lay a mean 0.07 eV (6%) from its values on the whole slab in our DFT code, mostly binding more, and 0.19 eV (25%) for one adsorption.", "zero_point_terms": "They are harmonic, from the vibrations of 8 atoms at and around the reacting bonds, with all the others held. DFT's are from central differences of 0.03 Å, which soften the turning of an X–H, so that a free H₂'s or HF's reads up to about 200i cm⁻¹. "}, "known_errors": ["For five abstractions of H from silanes and germane by H or Br atoms in the gas, whose measured activation energies are 0.03 to 0.22 eV, r²SCAN+rVV10 and HSE06-D3(BJ) gave no barrier, and CCSD(T) on r²SCAN+rVV10's paths was 67% too low, so all missed our mark. These checks, and any counts of repeated searches, are from calculations in our DFT code, another code. The quickest 26 of 28 steps that were searched afresh in both codes had the same sort of outcome, though in one a search found only a part of the path. Their r²SCAN+rVV10 barriers and other energies differed by a mean 0.018 eV (under 2%), and by at most 0.05 eV but for two reaction energies (0.13 and 0.28 eV), whose searches probably found different products. The other 2 weren't compared.", "In a random 44 steps with a whole barrier, a harder search from another seed moved that by a mean 0.04 eV (3%), and lowered no highest saddle by over 0.05 eV, but in two it found only a barrier 0.3 or 0.5 eV (5 or 48%) higher. Of eight with a partial or stray path, it lowered one by 1.05 eV (75% of those barriers' mean). Of 11 with no barrier, it gave a saddle in one. ", "Energies are electronic ones, extrapolated to no smearing, with no zero-point, thermal or entropy terms and no spin–orbit coupling. They hold for this slab and coverage, and the slab's size wasn't varied for this case."], "doubts": ["Semilocal DFT spreads an unpaired electron too widely, which usually lowers a radical's barriers, and can remove them."], "reacting_bonds": {"mechanism_searched": "The reacting Si atom takes F from the molecule, whose rest leaves as a radical.", "site_and_mechanism": "directly", "bonds_to_form": ["Si49–F81"], "bonds_to_break": ["F81–N80"]}, "outcome": "One saddle was found on the path.", "values": [{"quantity": "barrier", "definition": "The energy of the saddle less that of the path's start.", "eV": {"r²SCAN+rVV10": 0.2, "CCSD(T) on a cluster": 0.44, "HSE06-D3(BJ)": 0.29, "rev-vdW-DF2": 0.06, "RPBE": -0.02, "ωB97M-V on a cluster": 0.41}, "agreement": "The slab's 3 methods with dispersion span 0.23 eV, or 115% of r²SCAN+rVV10's value.", "zero_point_term_to_add_eV": {"r²SCAN+rVV10": -0.04}}, {"quantity": "saddle's energy from the gas", "definition": "The energy of the saddle less that of the reactants apart. It's negative where the saddle lies below the gas's level.", "eV": {"r²SCAN+rVV10": -0.06, "CCSD(T) on a cluster": 0.31, "HSE06-D3(BJ)": 0.16, "rev-vdW-DF2": -0.13, "RPBE": 0.19, "ωB97M-V on a cluster": 0.28}, "agreement": "The slab's 3 methods with dispersion disagree on the sign, and span 0.29 eV. RPBE, without dispersion, has the opposite sign to r²SCAN+rVV10. CCSD(T) on a cluster has the opposite sign to r²SCAN+rVV10. ωB97M-V on a cluster has the opposite sign to r²SCAN+rVV10.", "zero_point_term_to_add_eV": {"r²SCAN+rVV10": -0.02}}, {"quantity": "reverse barrier", "definition": "The energy of the saddle less that of the path's end.", "eV": {"r²SCAN+rVV10": 3.24, "CCSD(T) on a cluster": 3.65, "HSE06-D3(BJ)": 3.35, "rev-vdW-DF2": 2.9, "RPBE": 3.01, "ωB97M-V on a cluster": 3.6}, "agreement": "The slab's 3 methods with dispersion span 0.45 eV, or 14% of r²SCAN+rVV10's value.", "zero_point_term_to_add_eV": {"r²SCAN+rVV10": 0.0}}, {"quantity": "largest rise", "definition": "Each method's own largest rise from one state to a later one, between the reactants and the products, among the states that it calculated. In r²SCAN+rVV10 it's from the path's start to the saddle.", "eV": {"r²SCAN+rVV10": 0.2, "CCSD(T) on a cluster": 0.44, "HSE06-D3(BJ)": 0.29, "rev-vdW-DF2": 0.12, "RPBE": 0.2, "ωB97M-V on a cluster": 0.41}, "agreement": "The slab's 3 methods with dispersion span 0.17 eV, or 85% of r²SCAN+rVV10's value.", "zero_point_term_to_add_eV": {"r²SCAN+rVV10": -0.04}}, {"quantity": "adsorption energy", "definition": "The energy of the path's start less that of the reactants apart. It's negative where the gas binds, before it reacts. Only places near the reacting sites were searched.", "eV": {"r²SCAN+rVV10": -0.27, "CCSD(T) on a cluster": -0.13, "HSE06-D3(BJ)": -0.13, "rev-vdW-DF2": -0.19, "RPBE": 0.2, "ωB97M-V on a cluster": -0.13}, "agreement": "The slab's 3 methods with dispersion agree on the sign, and span 0.14 eV, or 52% of r²SCAN+rVV10's value. RPBE, without dispersion, has the opposite sign to r²SCAN+rVV10.", "zero_point_term_to_add_eV": {"r²SCAN+rVV10": 0.02}}, {"quantity": "reaction energy", "definition": "The energy of the products apart less that of the reactants apart. It's negative where the step releases energy. The surface after was relaxed from this path's end, and may not be in its lowest form.", "eV": {"r²SCAN+rVV10": -3.15, "CCSD(T) on a cluster": -3.24, "HSE06-D3(BJ)": -3.09, "rev-vdW-DF2": -2.91, "RPBE": -2.9, "ωB97M-V on a cluster": -3.22}, "agreement": "The slab's 3 methods with dispersion agree on the sign, and span 0.24 eV, or 8% of r²SCAN+rVV10's value. RPBE, without dispersion, has the same sign as r²SCAN+rVV10.", "zero_point_term_to_add_eV": {"r²SCAN+rVV10": -0.03}}, {"quantity": "reaction energy before anything leaves", "definition": "The energy of the path's end less that of the reactants apart.", "eV": {"r²SCAN+rVV10": -3.3, "CCSD(T) on a cluster": -3.34, "HSE06-D3(BJ)": -3.19, "rev-vdW-DF2": -3.03, "RPBE": -2.82, "ωB97M-V on a cluster": -3.32}, "agreement": "The slab's 3 methods with dispersion agree on the sign, and span 0.27 eV, or 8% of r²SCAN+rVV10's value. RPBE, without dispersion, has the same sign as r²SCAN+rVV10.", "zero_point_term_to_add_eV": {"r²SCAN+rVV10": -0.02}}, {"quantity": "desorption energy of what leaves", "definition": "The energy of the products apart less that of the path's end. It includes the surface's relaxation afterwards, and no barrier to it was searched for.", "eV": {"r²SCAN+rVV10": 0.15, "CCSD(T) on a cluster": 0.1, "HSE06-D3(BJ)": 0.1, "rev-vdW-DF2": 0.12, "RPBE": -0.08, "ωB97M-V on a cluster": 0.11}, "agreement": "The slab's 3 methods with dispersion agree on the sign, and span 0.05 eV, or 33% of r²SCAN+rVV10's value. RPBE, without dispersion, has the opposite sign to r²SCAN+rVV10.", "zero_point_term_to_add_eV": {"r²SCAN+rVV10": -0.02}}], "rate_constants": {"about": "log₁₀ of rates in s⁻¹ over one saddle at one site, by harmonic transition-state theory. Each takes its method's energies, and r²SCAN+rVV10's quantum vibrations of the atoms that the zero-point terms cover, with those under 50 cm⁻¹ raised to that. The spread is that of the methods with dispersion. It isn't the whole error, since tunnelling, other paths, anharmonic motion and the other atoms' entropy are left out. None is given where a barrier is too low for the theory, or from a molecule that the method binds by under 3kT. They haven't been checked against measurements, and aren't rates of growth or etching.", "tables": [{"of": "From the gas over the saddle. It's for a free site and an ideal gas at 1 Torr, and holds while adsorbed molecules mostly desorb again. None is given where they would mostly fill the site.", "rates": [{"celsius": 25, "log10_per_second": {"r²SCAN+rVV10": 3.2, "CCSD(T) on a cluster": -3.1, "HSE06-D3(BJ)": -0.6, "rev-vdW-DF2": 4.4, "RPBE": -1.0, "ωB97M-V on a cluster": -2.6}, "spread_in_decades": 7.5}, {"celsius": 250, "log10_per_second": {"r²SCAN+rVV10": 3.1, "CCSD(T) on a cluster": -0.5, "HSE06-D3(BJ)": 1.0, "rev-vdW-DF2": 3.8, "RPBE": 0.7, "ωB97M-V on a cluster": -0.2}, "spread_in_decades": 4.3}, {"celsius": 600, "log10_per_second": {"r²SCAN+rVV10": 3.3, "CCSD(T) on a cluster": 1.1, "HSE06-D3(BJ)": 2.0, "rev-vdW-DF2": 3.7, "RPBE": 1.8, "ωB97M-V on a cluster": 1.3}, "spread_in_decades": 2.6}]}, {"of": "From the path's start over the saddle. The molecule can desorb instead, so this doesn't rank gases by how readily they react.", "rates": [{"celsius": 25, "log10_per_second": {"r²SCAN+rVV10": 9.9, "CCSD(T) on a cluster": 5.8, "HSE06-D3(BJ)": 8.4, "rev-vdW-DF2": null, "RPBE": null, "ωB97M-V on a cluster": 6.3}}, {"celsius": 250, "log10_per_second": {"r²SCAN+rVV10": 11.2, "CCSD(T) on a cluster": null, "HSE06-D3(BJ)": null, "rev-vdW-DF2": null, "RPBE": null, "ωB97M-V on a cluster": null}}, {"celsius": 600, "log10_per_second": {"r²SCAN+rVV10": 12.0, "CCSD(T) on a cluster": null, "HSE06-D3(BJ)": null, "rev-vdW-DF2": null, "RPBE": null, "ωB97M-V on a cluster": null}}]}, {"of": "Backwards from the path's end over the saddle. The molecule can desorb instead, so this doesn't rank gases by how readily they react.", "rates": [{"celsius": 25, "log10_per_second": {"r²SCAN+rVV10": -42.6, "CCSD(T) on a cluster": -49.5, "HSE06-D3(BJ)": -44.5, "rev-vdW-DF2": -36.8, "RPBE": null, "ωB97M-V on a cluster": -48.8}, "spread_in_decades": 12.7}]}]}, "notes": ["A separate search over sites and conformers found no product of this equation alone that lies more than 0.05 eV below this path's.", "In the potential, 1 of the 16 paths that were found reached the product with no saddle."], "states": {"about": "All of these are r²SCAN+rVV10's, unless a key names another method. An atom's number is its place in the cell, and a bonded neighbour is any atom within about 1.3 times the sum of the covalent radii, which at a saddle can be a mere contact. Energies count from the surface before the step, with any arriving gas far away. An imaginary wavenumber is from DFT's curvature along a direction that the optimiser's model gave, so its size is roughly a lower limit. An atom's moment is that within its Voronoi cell. A slab's gap and edges are those of the whole thin slab at its k-points, surface states and underside included, so they aren't the material's own. Those points omit Γ, so they can overstate even the slab's gap, and serve only to compare states. Where a molecule has no bound empty level, its LUMO is a state of its box. The dipole is the whole cell's, and is positive where its positive end is on top. Bader's charges are left out where their basins were doubtful, and on a slab with covalent bonds between like atoms, where their signs can mislead. Hirshfeld's are on another scale, and are usually several times smaller. ", "in_order": [{"state": "the surface before the step", "is": "a minimum", "bonded_neighbours_Å": {"Si49": "Si41 2.34, Si48 2.34, Si52 2.40"}, "hirshfeld_charges_e": {"Si49": 0.04}, "moments_muB": {"cell": 1.0, "Si49": 0.66}, "gap_eV": {"r²SCAN+rVV10": 1.09, "HSE06-D3(BJ)": 1.44}, "band_edges_from_the_vacuum_eV": {"r²SCAN+rVV10": {"highest_filled": -6.46, "lowest_empty": -5.38}, "HSE06-D3(BJ)": {"highest_filled": -6.73, "lowest_empty": -5.29}}, "dipole_e_Å": -0.9}, {"state": "the arriving gas", "is": "a molecule of NF₃", "lengths_Å": {"F81–N80": 1.38}, "bonded_neighbours_Å": {"N80": "F83 1.38, F82 1.38, F81 1.38", "F81": "N80 1.38"}, "hirshfeld_charges_e": {"N80": 0.21, "F81": -0.07}, "homo_lumo_gap_eV": {"r²SCAN+rVV10": 8.01, "HSE06-D3(BJ)": 9.67}}, {"state": "the path's start", "is": "a minimum", "energy_eV": -0.27, "lengths_Å": {"Si49–F81": 3.61, "F81–N80": 1.42}, "bonded_neighbours_Å": {"Si49": "Si48 2.34, Si41 2.34, Si52 2.39", "N80": "F83 1.37, F82 1.38, F81 1.42", "F81": "N80 1.42"}, "hirshfeld_charges_e": {"Si49": 0.04, "N80": 0.23, "F81": -0.07}, "moments_muB": {"cell": 1.0, "Si49": 0.65}, "gap_eV": {"r²SCAN+rVV10": 1.09, "HSE06-D3(BJ)": 1.45}, "dipole_e_Å": -0.8}, {"state": "the saddle", "is": "a saddle", "energy_eV": -0.06, "lengths_Å": {"Si49–F81": 2.47, "F81–N80": 1.57}, "angles_deg": {"N80–F81–Si49": 175}, "imaginary_wavenumber_per_cm": 427, "bonded_neighbours_Å": {"Si49": "Si48 2.33, Si41 2.34, Si52 2.40", "N80": "F82 1.35, F83 1.35, F81 1.57", "F81": "N80 1.57"}, "hirshfeld_charges_e": {"Si49": 0.06, "N80": 0.22, "F81": -0.15}, "moments_muB": {"cell": 1.0, "Si49": 0.5, "N80": 0.14}, "gap_eV": {"r²SCAN+rVV10": 0.95, "HSE06-D3(BJ)": 1.27}, "dipole_e_Å": -0.76}, {"state": "the path's end", "is": "a minimum", "energy_eV": -3.3, "lengths_Å": {"Si49–F81": 1.6, "F81–N80": 2.94}, "bonded_neighbours_Å": {"Si49": "F81 1.60, Si41 2.35, Si48 2.35, Si52 2.42", "N80": "F82 1.35, F83 1.36", "F81": "Si49 1.60"}, "hirshfeld_charges_e": {"Si49": 0.19, "N80": 0.11, "F81": -0.18}, "moments_muB": {"cell": 1.0, "N80": 0.79}, "gap_eV": {"r²SCAN+rVV10": 1.43, "HSE06-D3(BJ)": 1.88}, "dipole_e_Å": -1.02}, {"state": "the surface after the step", "is": "a minimum", "lengths_Å": {"Si49–F81": 1.6}, "bonded_neighbours_Å": {"Si49": "F81 1.60, Si41 2.35, Si48 2.35, Si52 2.42", "F81": "Si49 1.60"}, "hirshfeld_charges_e": {"Si49": 0.19, "F81": -0.18}, "gap_eV": {"r²SCAN+rVV10": 1.43, "HSE06-D3(BJ)": 1.88}, "band_edges_from_the_vacuum_eV": {"r²SCAN+rVV10": {"highest_filled": -6.77, "lowest_empty": -5.34}, "HSE06-D3(BJ)": {"highest_filled": -7.14, "lowest_empty": -5.26}}, "dipole_e_Å": -1.02}, {"state": "the leaving gas", "is": "a molecule of NF₂", "bonded_neighbours_Å": {"N80": "F83 1.36, F82 1.36"}, "hirshfeld_charges_e": {"N80": 0.12}, "moments_muB": {"molecule": 1.0, "N80": 0.79}, "homo_lumo_gap_eV": {"r²SCAN+rVV10": 3.43, "HSE06-D3(BJ)": 5.02}}]}, "structures": {"about": "Positions in Å of the reacting groups and the atoms that hold them, with the vacuum along +z. The minima and saddles are r²SCAN+rVV10's. The slab is periodic in its plane, so two bonded atoms may be printed a cell apart.", "the path's start": "Si41 4.13 6.74 13.72; Si48 1.41 4.02 13.74; Si49 3.24 4.92 14.88; Si52 4.93 3.23 14.91; N80 -0.19 5.81 17.70; F81 -0.02 5.44 16.34; F82 1.12 6.05 18.06; F83 -0.44 4.60 18.29", "the saddle": "Si41 4.13 6.75 13.73; Si48 1.42 4.02 13.70; Si49 3.22 4.92 14.87; Si52 4.92 3.23 14.92; N80 0.52 5.82 17.73; F81 1.62 5.54 16.64; F82 1.16 6.75 18.48; F83 0.65 4.70 18.49", "the path's end": "Si41 4.13 6.74 13.72; Si48 1.41 4.02 13.73; Si49 3.23 4.93 14.92; Si52 4.94 3.22 14.92; N80 0.25 5.66 17.75; F81 2.86 5.32 16.43; F82 0.99 6.61 18.38; F83 0.52 4.54 18.46"}, "run_times": ["search for the step's paths with the learned potential PET-MAD and D3(BJ) (83 atoms): 2,072 s on 16 vCPUs (AMD EPYC).", "starts for a second search with the learned potential PET-MAD and D3(BJ) (83 atoms): 316 s on 8 vCPUs (AMD EPYC).", "searches for saddles and their ends with a learned potential, and not DFT (83 atoms): 63 s on one shared H100.", "search for the lowest product with the learned potential PET-MAD and D3(BJ) (83 atoms): 153 s on 16 vCPUs (AMD EPYC).", "first guesses at the step's saddles with the learned potential PET-MAD and D3(BJ) (83 atoms): 194 s on 16 vCPUs (Intel Xeon).", "relaxations with a learned potential, and not DFT (80 atoms): 4 s on one shared H100.", "checks of the proposed structures with the learned potential PET-MAD and D3(BJ) (83 atoms): 19 s on 8 vCPUs (AMD EPYC).", "single points of a molecule or a capped cluster in HSE06-D3(BJ), ωB97M-V, r²SCAN+rVV10, in a triple-zeta basis, in PySCF, 7 runs (3 to 17 atoms): 16 to 401 s each on 8 vCPUs (AMD EPYC, Intel Xeon).", "CCSD(T) of a molecule or a capped cluster in a triple-zeta basis, with MP2 in a quadruple-zeta one, in PySCF, 4 runs (13 to 17 atoms): 139 to 4,406 s each on 16 vCPUs (AMD EPYC, Intel Xeon).", "CCSD(T) of a molecule or a capped cluster in a triple-zeta basis, with MP2 in a quadruple-zeta one, in PySCF, 3 runs (3 to 14 atoms): 25 to 83 s each on 8 vCPUs (AMD EPYC, Intel Xeon)."]}